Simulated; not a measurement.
{"formula": "KCdPdCl6", "space_group": "C2", "property": "electric field gradients and quadrupole couplings", "method": {"name": "r²SCAN+rVV10", "program": "dft", "known_error": "In our tests on 74 crystals, none a known magnet or with a U, 83 quadrupole couplings lay typically 10% from the measured ones, but small ones can be far off, and in four salts with nearly degenerate d orbitals Fe's Mössbauer splittings were mostly 1.6 to 3 times too large."}, "notes": ["The gradients are for atoms at rest. Vzz is the tensor's principal value of largest size. A coupling is the size of eQVzz/h, for the isotope's tabulated quadrupole moment Q (Stone, IAEA, INDC(NDS)-0833, 2021). A site's number counts its element's sites in the structure's order.", "The gradients are those of the magnetic state, whose order, uneven filling of the orbitals or slight distortion can give a site a gradient or an asymmetry that the structure's symmetry forbids. Where it makes a site's atoms differ, the largest is given. An NQR line leaves out the hyperfine field of that order, which would split it.", "The remaining notes are on the crystal's structure and ground state.", "Without a U, the gap in r²SCAN+rVV10 of a compound with moments on an open d shell can be several times too narrow.", "r²SCAN+rVV10 can choose the wrong magnetic order, or give one to a crystal that really has none."], "caution": "The crystal's structure or ground state is in some doubt; see the notes after the results.", "values": {"sites": {"K": {"Vzz_1e21_V_per_m2": -1.0, "asymmetry": 0.29, "isotope": "39K", "quadrupole_coupling_size_MHz": 1.46, "highest_NQR_line_MHz": 0.738}, "Cd": {"Vzz_1e21_V_per_m2": 4.4, "asymmetry": 0.71}, "Pd": {"Vzz_1e21_V_per_m2": null}, "Cl1": {"Vzz_1e21_V_per_m2": 20.4, "asymmetry": 0.49, "Vzz_axis": "towards a neighbouring Pd", "isotope": "35Cl", "quadrupole_coupling_size_MHz": 40.3, "highest_NQR_line_MHz": 20.9}, "Cl2": {"Vzz_1e21_V_per_m2": 20.0, "asymmetry": 0.56, "Vzz_axis": "towards a neighbouring Pd", "isotope": "35Cl", "quadrupole_coupling_size_MHz": 39.5, "highest_NQR_line_MHz": 20.8}, "Cl3": {"Vzz_1e21_V_per_m2": -11.1, "asymmetry": 0.68, "Vzz_axis": "at 88° to its shortest bond (to Cd)", "isotope": "35Cl", "quadrupole_coupling_size_MHz": 21.9, "highest_NQR_line_MHz": 11.8}}}, "structure": {"cell": {"a": 6.729, "b": 10.952, "c": 6.718, "beta": 92.68}, "sites": [["K", "2a", 0, 0, 0], ["Cd", "2b", 0, 0.676, 0.5], ["Pd", "2b", 0, 0.3294, 0.5], ["Cl", "4c", 0.1384, 0.483, 0.7032], ["Cl", "4c", 0.1666, 0.1826, 0.6999], ["Cl", "4c", 0.2041, 0.8161, 0.7323]], "relaxed_in": "r²SCAN+rVV10", "starting_structure": "a calculated one from the Alexandria database"}, "ground_state": {"method": "r²SCAN+rVV10", "program": "dft", "energy_above_hull_meV_per_atom": 64, "magnetic_order": "antiferromagnetic", "kind_of_order_is_decided_in_this_method": false}, "notes_on_the_results": {"notes": ["In 10²¹ V/m², Vzz comes out as −10.1 (asymmetry 0.02) at Pd. That isn't given as a value, since it's what is left of large parts that cancel, on which our codes have disagreed.", "By Löwdin's projections, Cl1's p orbital along the axis of Vzz holds 1.60 electrons, and the two across it 1.94 each on average; Cl2's p orbital along the axis of Vzz holds 1.61 electrons, and the two across it 1.94 each on average; Cl3's p orbital along the axis of Vzz holds 1.97 electrons, and the two across it 1.81 each on average. These counts move charge from anions to cations, so they compare only between sites with like neighbours, and to about 0.03 electron. In our tests such counts followed large changes of a gradient, but not always those of about 10%.", "The remaining notes are on the crystal's structure and ground state.", "The magnetic order is undecided, since the lowest states are too close to rank with confidence.", "The gap depends on the order: in r²SCAN+rVV10 and on the same k-points, another state, with a net moment of 1.0 μB per formula unit, has a gap that is 0.07 eV narrower."]}, "run_times": {"this_property": ["r²SCAN+rVV10 single point with electric field gradients (18 atoms, 90 k-points, spin-polarised): 83 s on 16 vCPUs (Intel Xeon).", "r²SCAN+rVV10 single point (18 atoms, 90 k-points, spin-polarised): 1.8 min on 16 vCPUs (Intel Xeon).", "Together these used 51 vCPU-minutes."]}}